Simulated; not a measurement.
{"formula": "LaPt2SnSb", "space_group": "P4/nmm", "property": "band gap", "method": {"name": "HSE06, without phonons or spin–orbit coupling, but for the values that name the coupling", "program": "dft", "known_error": "In our tests HSE06 closed several narrow gaps, of up to 0.3 eV, and an optical one of 0.75 eV. A zero can also be false where the real crystal has a lower symmetry."}, "values": {"band_gap_eV": 0.0, "band_gap_with_spin_orbit_eV": 0.0}, "structure": {"origin_choice": 2, "cell": {"a": 4.599, "c": 10.734}, "sites": [["La", "2c", 0.25, 0.25, 0.2373], ["Pt", "2a", 0.75, 0.25, 0], ["Pt", "2c", 0.25, 0.25, 0.6286], ["Sn", "2b", 0.75, 0.25, 0.5], ["Sb", "2c", 0.25, 0.25, 0.8709]], "relaxed_in": "r²SCAN", "starting_structure": "a calculated one from the Open Quantum Materials Database"}, "ground_state": {"method": "r²SCAN", "program": "dft", "energy_above_hull_meV_per_atom": 33, "band_gap_eV": 0.0, "band_gap_with_spin_orbit_eV": 0.0, "magnetic_order": "none"}, "notes_on_the_results": {"notes": ["When HSE06 is made self-consistent with spin–orbit coupling, there is still no gap."]}, "run_times": {"this_property": ["HSE06 single point with band energies (10 atoms, 64 k-points, bands at 5 k-points): 26 s on 16 vCPUs (AMD EPYC).", "r²SCAN+SOC single point with band energies (10 atoms, 147 k-points, with a search for the band edges over many further k-points): 14 s on 16 vCPUs (AMD EPYC).", "HSE06+SOC single point with band energies (10 atoms, 64 k-points, bands at 3 k-points): 2.9 min on 32 vCPUs (AMD EPYC).", "Together these used 1.7 vCPU-hours."]}}